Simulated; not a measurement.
{"formula": "Ce3Al", "space_group": "Pm-3m", "property": "orbital make-up of the electronic states", "method": {"name": "r²SCAN, with Löwdin's projections of the states", "program": "our DFT code", "known_error": "In our tests on 61 crystals, our DFT code and VASP agreed within 0.05 eV on a centre and 1 point on a share nine times in ten, but another choice of orbitals often changes a share by 10 to 60% of itself, and typically moves a centre by 0.1 eV, or by 0.3 for an early metal's d and 0.7 for a metal's p."}, "notes": ["Our DFT code projects the states on free atoms' orbitals, made orthogonal by Löwdin's method, and our own script averages over energy, so counts and shares are approximate.", "A shell's centre is the mean energy of the middle 80% of its filled states, over all its element's atoms, and its marks are the means around their 10% and 90% points. Its count includes its share of the bonds, so a formally empty shell has one too.", "Energies are from the Fermi level, and states are counted down to −12 eV, or −17 for Ce 5d and Al 3p. A shell may have gaps between its marks, so its centre is a mean and needn't be a level. Weight in a distant band can pull a mark far out, and the centre too.", "Densities of states are of both spins, and are converged to about 5%, except beside narrow peaks and in dips. Those at the Fermi level are averaged over about 0.1 eV, so beside a steep edge they take in its tail.", "The rest of the states lies in shells that aren't named, such as most elements' outer s, or in no orbital, as between the atoms. Most metals' empty p shells aren't projected on, so their neighbours' counts and shares take in part of that weight.", "The d shell of Ce is wide enough to take in part of the neighbours' states, so its weight in the filled states and at the Fermi level can be too high.", "These states are calculated without spin–orbit coupling, which would split Ce 4f.", "The remaining notes are on the crystal's structure and ground state.", "r²SCAN leaves the 4f electron of trivalent Ce at the Fermi level, which can make an insulator a metal. A partly filled 4f shell has several states in r²SCAN, and a calculation can end in one that is up to 0.1 eV per atom above the lowest.", "r²SCAN can give a metal moments that are too large, or that the real one lacks, and can choose the wrong order."], "values": {"filled_shells": {"Ce 5d": {"electrons_per_atom": 2.4, "centre_eV": -1.29, "lower_mark_eV": -3.4, "upper_mark_eV": -0.4}, "Ce 4f": {"electrons_per_atom": 1.1, "centre_eV": -0.45, "lower_mark_eV": -1.2, "upper_mark_eV": -0.1}, "Al 3p": {"electrons_per_atom": 1.9, "centre_eV": -1.31, "lower_mark_eV": -2.2, "upper_mark_eV": -0.5}}, "states_at_the_fermi_level_per_eV_per_atom": 1.62, "mean_states_per_eV_per_atom_in_ranges_from_the_fermi_level": {"−1.5 to 0 eV": 1.57, "−0.3 to 0 eV": 1.67, "0 to 0.3 eV": 1.95, "0 to 1.5 eV": 5.28}, "shares_at_the_fermi_level_percent": {"Ce 4f": 67, "Ce 5d": 26, "Al 3p": 4, "the rest": 3}, "states_at_the_fermi_level_per_eV_per_atom_of_its_element": {"Ce 5d": 0.57, "Ce 4f": 1.44, "Al 3p": 0.24}}, "structure": {"cell": {"a": 4.742}, "sites": [["Ce", "3c", 0, 0.5, 0.5], ["Al", "1a", 0, 0, 0]], "relaxed_in": "r²SCAN", "starting_structure": "a calculated one from the Materials Project"}, "ground_state": {"method": "r²SCAN", "program": "our DFT code", "energy_above_hull_meV_per_atom": 0, "magnetic_order": "ferromagnetic"}, "notes_on_the_results": {"notes": ["Within 1.5 eV of the Fermi level the density of states, per eV and atom and averaged over about 0.1 eV, is highest (9.56) at +0.95 eV. Within 1.5 eV of the Fermi level it is lowest (1.29) at −1.30 eV."]}, "run_times": {"this_property": ["Our DFT code, r²SCAN single point with density of states (4 atoms, 8×8×8 k-mesh, 14×14×14 k-mesh for the density of states, spin-polarised): 31 s on 4 vCPUs (AMD EPYC)."]}}